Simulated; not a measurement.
{"formula": "CsAs4F13", "space_group": "I-4", "property": "Bader charges", "method": {"name": "r²SCAN, with Bader's analysis of the density", "program": "our DFT code", "known_error": "In our tests on over 100 crystals, our DFT code's and VASP's mean charges of an element differed by 0.01 e in the median, and by about 0.3 e at most, in perchlorates, where our DFT code's match a calculation with all the electrons."}, "notes": ["Sites are numbered by element in the order of the structure's list, and are given only where an element's atoms differ by 0.05 e or more.", "A Bader charge is not an oxidation state: in a salt it's usually smaller, and in an alloy it also counts how the atoms share the space.", "Our own script averages the atoms' charges, and gives any maximum of the density on a bond between two like atoms of a non-metal or metalloid to those atoms.", "The remaining notes are on the crystal's structure and ground state.", "The gap of a halide in r²SCAN is typically 25 to 35% too narrow, by our tests."], "structure": {"cell": {"a": 9.503, "c": 6.759}, "sites": [["Cs", "2a", 0, 0, 0], ["As", "8g", 0.0137, 0.3055, 0.4844], ["F", "2c", 0, 0.5, 0.25], ["F", "8g", 0.0764, 0.1658, 0.6367], ["F", "8g", 0.0835, 0.6463, 0.9237], ["F", "8g", 0.1141, 0.2409, 0.2885]], "relaxed_in": "r²SCAN", "starting_structure": "a measured one from the Crystallography Open Database"}, "values": {"mean_charges_e": {"Cs": 0.97, "As": 2.08, "F": -0.71}, "charges_of_unlike_sites_e": {"F1": -0.76, "F2": -0.72, "F3": -0.71, "F4": -0.7}, "mean_basin_volumes_Å3": {"Cs": 35.6, "As": 15.1, "F": 15.6}}, "ground_state": {"method": "r²SCAN", "program": "our DFT code", "energy_above_hull_meV_per_atom": 0, "magnetic_order": "none"}, "run_times": {"this_property": ["Our DFT code, r²SCAN single point with Bader charges (18 atoms, 160 k-points): 37 s on 4 vCPUs (AMD EPYC)."]}}